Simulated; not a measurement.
{"formula": "MnAlGeO5", "space_group": "Pnnm", "property": "altermagnetism and spin splitting", "method": {"name": "r²SCAN+U (U = 1.7 eV on Mn)", "program": "dft", "known_error": "Its classing of a given order agreed with a second analysis for all 137 antiferromagnets in our tests, so it is as sure as the calculated order and structure."}, "notes": ["The remaining notes are on the crystal's structure and ground state.", "In our tests on oxides, the gap in r²SCAN with a U missed measured ones by 0.5 eV on average, and was about as often too wide as too narrow.", "r²SCAN+U can choose the wrong magnetic order, or give one to a crystal that really has none."], "values": {"is_altermagnet": false, "largest_spin_moment_within_a_sphere_μB": 3.3, "best_other_order_less_best_altermagnet_meV_per_magnetic_atom": -50}, "structure": {"cell": {"a": 8.201, "b": 8.265, "c": 5.746}, "sites": [["Mn", "4e", 0, 0, 0.2439], ["Al", "4g", 0.1207, 0.364, 0], ["Ge", "4g", 0.2501, 0.7478, 0], ["O", "4g", 0.0654, 0.1408, 0], ["O", "4g", 0.0998, 0.5968, 0], ["O", "4g", 0.4345, 0.6371, 0], ["O", "8h", 0.2484, 0.8656, 0.2498]], "relaxed_in": "r²SCAN+U (U = 1.7 eV on Mn)", "starting_structure": "a guess, made by putting other elements into another crystal's structure, and relaxing or resizing it with learned potentials"}, "ground_state": {"method": "r²SCAN+U", "program": "dft", "energy_above_hull_meV_per_atom": 0, "magnetic_order": "antiferromagnetic"}, "notes_on_the_results": {"notes": ["In the calculated order, spins are opposed in all of the Mn–Mn pairs at 2.80 Å and in all at 2.94 Å. The real crystal's pattern can be another.", "It isn't an altermagnet, since an inversion takes one spin's atoms to the other's, which makes the two spins' bands the same at every k-point. Of the orders that were searched, the best altermagnet lies 50 meV per Mn higher. That compares the best order of each sort on the structure and k-points of the search's rougher runs, and so leaves out what each gains by relaxing."]}}